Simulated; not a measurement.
{"formula": "La3Ga2Al", "space_group": "P4/mmm", "property": "orbital make-up of the electronic states", "method": {"name": "r²SCAN, with Löwdin's projections of the states", "program": "our DFT code", "known_error": "In our tests on 61 crystals, our DFT code and VASP agreed within 0.05 eV on a centre and 1 point on a share nine times in ten, but another choice of orbitals often changes a share by 10 to 60% of itself, and typically moves a centre by 0.1 eV, or by 0.3 for an early metal's d and 0.7 for a metal's p."}, "notes": ["Our DFT code projects the states on free atoms' orbitals, made orthogonal by Löwdin's method, and our own script averages over energy, so counts and shares are approximate.", "A shell's centre is the mean energy of the middle 80% of its filled states, over all its element's atoms, and its marks are the means around their 10% and 90% points. Its count includes its share of the bonds, so a formally empty shell has one too.", "Energies are from the Fermi level, and states are counted down to −12 eV, or −17 for La 5d, Ga 4s, Ga 4p and Al 3p. A shell may have gaps between its marks, so its centre is a mean and needn't be a level. Weight in a distant band can pull a mark far out, and the centre too.", "Densities of states are of both spins, and are converged to about 5%, except beside narrow peaks and in dips. Those at the Fermi level are averaged over about 0.1 eV, so beside a steep edge they take in its tail.", "The rest of the states lies in shells that aren't named, such as most elements' outer s, or in no orbital, as between the atoms. Most metals' empty p shells aren't projected on, so their neighbours' counts and shares take in part of that weight.", "The d shell of La is wide enough to take in part of the neighbours' states, so its weight in the filled states and at the Fermi level can be too high.", "The f shell of La is empty in the free atom, so its count is mixed in from other states, and its weight in the filled states and at the Fermi level depends much on the projection."], "values": {"filled_shells": {"La 5d": {"electrons_per_atom": 2.2, "centre_eV": -1.86, "lower_mark_eV": -5.6, "upper_mark_eV": -0.3}, "La 4f": {"electrons_per_atom": 0.2, "centre_eV": -0.98, "lower_mark_eV": -3.4, "upper_mark_eV": -0.2}, "Ga 4s": {"electrons_per_atom": 1.2, "centre_eV": -5.86, "lower_mark_eV": -6.6, "upper_mark_eV": -4.1}, "Ga 4p": {"electrons_per_atom": 1.9, "centre_eV": -1.41, "lower_mark_eV": -3.3, "upper_mark_eV": -0.4}, "Al 3p": {"electrons_per_atom": 1.9, "centre_eV": -1.43, "lower_mark_eV": -3.4, "upper_mark_eV": -0.4}}, "states_at_the_fermi_level_per_eV_per_atom": 0.36, "mean_states_per_eV_per_atom_in_ranges_from_the_fermi_level": {"−1.5 to 0 eV": 0.77, "−0.3 to 0 eV": 0.67, "0 to 0.3 eV": 0.28, "0 to 1.5 eV": 1.05}, "shares_at_the_fermi_level_percent": {"La 5d": 58, "Ga 4p": 19, "Al 3p": 8, "La 4f": 8, "Ga 4s": 3, "the rest": 4}, "states_at_the_fermi_level_per_eV_per_atom_of_its_element": {"La 5d": 0.42, "La 4f": 0.056, "Ga 4s": 0.031, "Ga 4p": 0.21, "Al 3p": 0.17}}, "structure": {"cell": {"a": 3.787, "c": 11.352}, "sites": [["La", "1a", 0, 0, 0], ["La", "2g", 0, 0, 0.3301], ["Ga", "2h", 0.5, 0.5, 0.1655], ["Al", "1d", 0.5, 0.5, 0.5]], "relaxed_in": "r²SCAN", "starting_structure": "a calculated one from the Alexandria database"}, "ground_state": {"method": "r²SCAN", "program": "our DFT code", "energy_above_hull_meV_per_atom": 75, "magnetic_order": "none"}, "notes_on_the_results": {"notes": ["Within 1.5 eV of the Fermi level the density of states, per eV and atom and averaged over about 0.1 eV, is highest (2.07) at +1.00 eV. Within 1.5 eV of the Fermi level it is lowest (0.27) at +0.20 eV."]}, "run_times": {"this_property": ["Our DFT code, r²SCAN single point with density of states (6 atoms, 243 k-points, 1,734-point k-mesh for the density of states): 32 s on 4 vCPUs (AMD EPYC)."]}}